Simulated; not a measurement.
{"formula": "Ag5Se2F", "space_group": "Cm", "property": "electric field gradients and quadrupole couplings", "method": {"name": "r²SCAN", "program": "dft", "known_error": "In our tests on 74 crystals, 83 quadrupole couplings of various elements lay typically 10% from the measured ones, and within 25% four times in five, though small ones can be far off."}, "notes": ["The gradients are for atoms at rest. Vzz is the tensor's principal value of largest size. A site's number counts its element's sites in the structure's order.", "The remaining notes are on the crystal's structure and ground state.", "r²SCAN puts Cu's and Ag's filled d levels too high, so such a compound's gap is typically 0.6 to 1.1 eV too narrow, and can close."], "caution": "Some of these results are doubtful; see the notes after them.", "structure": {"cell": {"a": 8.985, "b": 8.974, "c": 3.971, "beta": 109.67}, "sites": [["Ag", "2a", 0, 0, 0], ["Ag", "2a", 0.3171, 0, 0.508], ["Ag", "2a", 0.6579, 0, 0.7696], ["Ag", "4b", 0.4721, 0.1903, 0.1534], ["Se", "4b", 0.1677, 0.2108, 0.7852], ["F", "2a", 0.8425, 0, 0.3631]], "relaxed_in": "r²SCAN", "starting_structure": "a calculated one from the Alexandria database"}, "values": {"sites": {"Ag1": {"Vzz_1e21_V_per_m2": -6.03, "asymmetry": 0.77, "Vzz_axis": "at 15° to its shortest bond (to F)"}, "Ag2": {"Vzz_1e21_V_per_m2": 5.17, "asymmetry": 0.03, "Vzz_axis": "at 82° to its shortest bond (to Se)"}, "Ag3": {"Vzz_1e21_V_per_m2": 7.35, "asymmetry": 0.84, "Vzz_axis": "at 73° to its shortest bond (to F)"}, "Ag4": {"Vzz_1e21_V_per_m2": 6.86, "asymmetry": 0.92, "Vzz_axis": "at 79° to its shortest bond (to Se)"}, "Se": {"Vzz_1e21_V_per_m2": 19.1, "asymmetry": 0.49}, "F": {"Vzz_1e21_V_per_m2": 7.33, "asymmetry": 0.94}}}, "ground_state": {"method": "r²SCAN", "program": "dft", "energy_above_hull_meV_per_atom": 56, "magnetic_order": "none"}, "notes_on_the_results": {"notes": ["By Löwdin's projections, Ag1's d orbitals hold 9.88 electrons, and dxy + dx²−y² − (dxz + dyz)/2 − dz² is +0.01, with z along the axis of Vzz; Ag3's d orbitals hold 9.81 electrons, and dxy + dx²−y² − (dxz + dyz)/2 − dz² is −0.04, with z along the axis of Vzz; Ag4's d orbitals hold 9.86 electrons, and dxy + dx²−y² − (dxz + dyz)/2 − dz² is −0.01, with z along the axis of Vzz. These counts move charge from anions to cations, so they compare only between sites with like neighbours, and to about 0.03 electron. A positive imbalance makes Vzz more positive, but uneven p orbitals, which aren't counted, often outweigh it.", "At Se and F, a coarser mesh of k-points may change the gradient by up to a quarter, or by 0.04 × 10²¹ V/m² where it is small.", "Where the asymmetry is near 1, Vzz's sign and axis say little."]}, "run_times": {"this_property": ["r²SCAN single point with electric field gradients, 2 runs (8 atoms): 28 s (1,400 k-points) and 47 s (2,835 k-points) on 16 vCPUs (AMD EPYC).", "r²SCAN single point (8 atoms, 648 k-points): 23 s on 16 vCPUs (AMD EPYC).", "Together these used 26 vCPU-minutes."]}}